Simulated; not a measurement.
{"material": "Fm-3m Th(111) on Fm-3m DyH₂(111)", "family": "joints between two conductors", "design": {"substrate": "DyH2", "film": "Th", "fit": 1}, "method": "One abrupt interface between two stoichiometric slabs in vacuum, at 0 K, with the film strained to the substrate. Each crystal was relaxed beforehand in r²SCAN+rVV10 in VASP. The learned potential PET-MAD ranked its faces and endings, and with D3 chose the arrangement, and but for a ferromagnet set the film's thinning and inner displacements and each slab's far face, which DFT holds as they are. r²SCAN+rVV10 in our DFT code (PAW, 480 eV, dipole correction) relaxed up to 6 Å on each side of the interface, and the same atoms of each slab alone, for up to three pairs of endings. The values are those of the pair with the highest work of separation less what its two cuts cost in the potential.", "check_against_measurements": {"summary": "The works were compared with published values for 30 pairs. The 6 pairs of solid elements, whose values rest on estimated surface energies, were 0.27 J/m² off (root mean square), but the 24 of a metal on a carbide, nitride or boride, mostly measured as liquid drops and then raised by 28% (the median by which the solid metals' calculated surface energies exceed their liquids' measured surface tensions), were 1.3 J/m² too high on average, and their differences hardly beat predicting none (1.15 against 1.26 J/m²). The work functions of 41 faces, nearly all of elements, were 0.31 eV off, and 0.11 eV too low on average. Works between other compounds, and the distance, are unchecked. About a fifth of the library was added after this comparison: most of its magnets, ordered alloys and semimetals, every crystal of over 24 atoms, and those with Pr, Nd or a noble gas.", "properties": {"work of separation": {"bar": "missed, with an error in a change of 1.18 J/m², against a bar of 0.45 and 1.44 for predicting no change", "least_change_taken_as_resolved": "1.45 J/m²"}, "contact potential": {"bar": "missed, with an error in a change of 0.41 eV, against a bar of 0.30 and 0.82 for predicting no change", "least_change_taken_as_resolved": "0.45 eV"}}}, "known_limit": "Where our DFT code holds a lanthanide's 4f shell in the core, it uses pslibrary's PAW files with an added f projector. That projector was set by agreement with VASP, so a repeat in VASP isn't wholly independent.", "warnings": ["The 4f electrons of Dy are held in the core, as for a trivalent atom.", "Nothing tests whether the two crystals would react, or whether this interface could be grown. Other faces, endings or oxygen contents can give very different values."], "substrate": {"formula": "DyH2", "space_group": "Fm-3m", "lattice_lengths_A": [5.168, 5.168, 5.168], "face": "(111)", "cells_in_the_ending": 1, "outer_planes_before_relaxing": "H, Dy at 0.7 Å, H at 1.5 Å, H at 3.0 Å", "bare_work_function_eV": 2.95}, "film": {"formula": "Th", "space_group": "Fm-3m", "lattice_lengths_A": [5.022, 5.022, 5.022], "face": "(111)", "cells_in_the_ending": 1, "outer_planes_before_relaxing": "Th, Th at 2.9 Å", "bare_work_function_eV": 3.59}, "fit": "1 cell of Th(111) on 1 of DyH₂(111), with [01-1] along [10-1], in 11.6 Å² and 16 atoms; the film is strained by +2.9% and +2.9% in the plane and +1.7% along its normal", "values": {"work_of_separation_J_per_m2": 1.91, "shortest_distance_across_A": 2.39, "contact_potential_eV": 0.64}, "standard_errors": {}, "definitions": {"work_of_separation_J_per_m2": "The energy to part the interface into two relaxed slabs, with the film still strained.", "shortest_distance_across_A": "The shortest distance between an atom of the substrate and one of the film.", "contact_potential_eV": "The film's work function less the substrate's, on the bare faces that join."}, "search": ["the learned potential PET-MAD, with D3's dispersion, relaxed 32 placings, and has a work of separation of 1.96 J/m² for this one", "DyH₂ ends, before relaxing and in one cell of its face, in H, Dy at 0.7 Å, H at 1.5 Å, H at 3.0 Å", "the potential has no spin, and was given Y in place of Dy"], "other_endings": [], "bonding": "shortest distance across 2.39 Å (Th–H, the film's atom first); contacts within 1.17 times their covalent radii and 0.7 Å of both atoms' shortest: Th–H 8.6 per nm² at 2.39 Å", "structure": {"cell_A": [[3.654, 0.0, 0.0], [-1.827, 3.165, 0.0], [0.0, 0.0, 34.56]], "symbols": "H Dy H H Dy H H Dy H H Dy H Th Th Th Th", "substrate_atoms": 12, "positions_from_the_learned_potential_A": [[-0.01, 2.11, 6.52], [1.82, 3.16, 7.45], [1.82, 1.05, 8.13], [1.82, 3.16, 9.64], [1.82, 1.05, 10.42], [-0.01, 2.11, 11.17], [1.83, 1.05, 12.67], [0.0, 2.1, 13.41], [-1.82, 3.16, 14.18], [0.0, 2.11, 15.66], [-1.82, 3.16, 16.42], [1.83, 1.05, 17.16], [1.87, 1.02, 28.04], [-1.77, 3.13, 25.26], [0.01, 2.09, 22.45], [1.83, 1.05, 19.6]], "relaxed_positions_A": [[-0.01, 2.11, 6.52], [1.82, 3.16, 7.45], [1.82, 1.05, 8.13], [1.82, 3.16, 9.64], [1.82, 1.05, 10.42], [-0.01, 2.11, 11.17], [1.83, 1.05, 12.65], [0.0, 2.1, 13.39], [-1.82, 3.16, 14.16], [0.01, 2.1, 15.63], [-1.82, 3.15, 16.41], [1.84, 1.04, 17.08], [1.83, 1.05, 27.99], [-1.82, 3.15, 25.2], [-0.01, 2.11, 22.35], [1.83, 1.05, 19.47]], "largest_force_eV_per_A": 0.02}, "run_times": ["structure search with the learned potential PET-MAD and D3 (16 atoms): 64 s on 16 vCPUs (AMD EPYC).", "r²SCAN+rVV10 relaxation of a slab in our DFT code, 2 runs (12 to 16 atoms): 24 to 30 s each on 16 vCPUs (AMD EPYC).", "r²SCAN+rVV10 single point of a slab in our DFT code, 2 runs (12 to 16 atoms): 6 to 14 s each on 16 vCPUs (AMD EPYC).", "r²SCAN+rVV10 relaxation of a slab in our DFT code (4 atoms): 21 s on 16 vCPUs (AMD EPYC).", "r²SCAN+rVV10 single point of a slab in our DFT code (4 atoms): 9 s on 16 vCPUs (AMD EPYC)."]}